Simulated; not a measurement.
{"formula": "C10H14CoN8O2", "space_group": "C2/m", "property": "band gap and magnetic moments under pressure", "method": {"name": "r²SCAN+rVV10, from cells of slightly less and more volume with the shape and atoms relaxed, at 0 K", "program": "dft", "known_error": "In our tests of r²SCAN on nine mostly stiff crystals without moments, the gap's dE/d ln V was on average 1.0 eV from the measured one and its dE/dP 7 meV per GPa, though a soft crystal's error per GPa can be many times that, and those tests say nothing of a magnet's slopes."}, "notes": ["The remaining notes are on the crystal's structure and ground state.", "Without a U, the gap in r²SCAN+rVV10 of a compound with moments on an open d shell can be several times too narrow.", "r²SCAN+rVV10 can choose the wrong magnetic order, or give one to a crystal that really has none."], "caution": "Some of these results are doubtful; see the notes after them.", "structure": {"cell": {"a": 12.808, "b": 7.33, "c": 8.014, "beta": 111.77}, "sites": [["Co", "2a", 0, 0, 0], ["C", "4i", 0.1796, 0, 0.3518], ["C", "4i", 0.1657, 0, 0.642], ["C", "4i", 0.3544, 0, 0.612], ["C", "8j", 0.1177, 0.3462, 0.9266], ["O", "4i", 0.0749, 0, 0.2796], ["N", "4i", 0.2323, 0, 0.5287], ["N", "4i", 0.3704, 0, 0.1437], ["N", "8j", 0.1091, 0.2011, 0.9806], ["H", "4i", 0.2334, 0, 0.2724], ["H", "4i", 0.2214, 0, 0.7823], ["H", "4i", 0.3895, 0, 0.5072], ["H", "8j", 0.1164, 0.3788, 0.3042], ["H", "8j", 0.1115, 0.1199, 0.615]], "relaxed_in": "r²SCAN+rVV10", "starting_structure": "a measured one from the Crystallography Open Database"}, "values": {"gap_slope_with_pressure_meV_per_GPa": null, "gap_slope_with_log_volume_eV": null, "least_direct_gap_slope_with_log_volume_eV": null, "log_moment_slope_with_log_volume": null, "hydrostatic_bulk_modulus_GPa": null}, "ground_state": {"method": "r²SCAN+rVV10", "program": "dft", "energy_above_hull_meV_per_atom": 232, "band_gap_eV": 1.58, "magnetic_order": "antiferromagnetic"}, "notes_on_the_results": {"notes": ["Under pressure the cell has a strain that costs next to nothing, so no slope is given.", "A small strain leads to a lower energy, so the structure may be unstable, and these results are for it with its symmetry kept.", "The remaining notes are on the crystal's structure and ground state.", "Its volume ends 6% smaller than in the measured structure from which it began. The calculation leaves out thermal and zero-point expansion."]}, "run_times": {"this_property": ["r²SCAN+rVV10 relaxation in a fixed cell, 7 runs (70 atoms, 75 k-points, spin-polarised): from 8.1 min (20 steps) to 23 min (24 steps) on 16 vCPUs, summing to 1.7 h."]}}